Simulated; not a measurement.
{"formula": "Ti4ZnGa3", "space_group": "Fmmm", "property": "surface energy and work function", "of": {"face": "(1 0 2)", "termination": "Ti4ZnGa3, with Ti4ZnGa3 at 1.98 Å beneath it as cut"}, "method": {"name": "r²SCAN on a slab", "program": "dft", "known_error": "In our r²SCAN tests, work functions were 0.2 eV too low on average and up to 0.7 (37 faces of 16 crystals), and five elements' mean surface energies within 21% of measurement; compounds' are untested."}, "notes": ["The surface stress is rough: in our test on one face of a metal, it went from 0.8 to 1.9 N/m with the mesh and the thickness.", "The cut breaks 19.4 Ti–Ga (2.77 to 2.80 Å), 12.9 Ti–Ti (2.80 to 2.81 Å), 6.5 Ga–Ga (2.81 to 2.83 Å), 6.5 Ti–Zn (2.78 Å) and 6.5 Zn–Ga (2.78 to 2.81 Å) bonds per nm², for the two new faces together.", "The slab is bare and stoichiometric. A learned potential (PET-OMat) chose its cut and starting positions, from which r²SCAN relaxed it. A reconstruction may have been missed, and no other thickness was tried."], "structure": {"cell": {"a": 5.619, "b": 7.8, "c": 11.215}, "sites": [["Ti", "16j", 0.25, 0.25, 0.1248], ["Zn", "4a", 0, 0, 0], ["Ga", "4b", 0, 0, 0.5], ["Ga", "8i", 0, 0, 0.2478]], "relaxed_in": "r²SCAN", "starting_structure": "a calculated one from the Alexandria database", "slab": {"atoms": 48, "thickness_A": 11.9, "surface_cell": {"a": 7.8, "b": 8.84, "gamma": 63.8}}}, "values": {"surface_energy_J_per_m2": 1.73, "work_function_eV": 4.15, "tensile_surface_stress_averaged_over_directions_N_per_m": 2.7, "outer_atoms_move_out_from_slab_middle_A": {"Ga": 0.02, "Ti": -0.02, "Zn": -0.04}}, "ground_state": {"method": "r²SCAN", "program": "dft", "energy_above_hull_meV_per_atom": 12, "magnetic_order": "none"}, "run_times": {"this_property": ["The learned potential PET-OMat, first guess at the structure, which DFT may not use (8 atoms): 9 s on 4 vCPUs (AMD EPYC).", "The learned potential PET-OMat, screening and relaxations of candidate slabs, 3 runs (at most 112 atoms): from 28 s (1 face) to 2.4 min (13 faces) on 16 vCPUs (AMD EPYC), summing to 3.5 min.", "r²SCAN relaxation in a fixed cell, 2 runs (48 atoms, cell with vacuum): 37 s (25 k-points, 4 steps) and 54 s (24 k-points, 5 steps) on 16 vCPUs (AMD EPYC).", "r²SCAN single point, 2 runs: 1.7 min (48 atoms, 49 k-points, cell with vacuum) and 1.7 min (8 atoms, 1,617 k-points) on 4 vCPUs.", "r²SCAN single point, 2 runs: 44 s (16 atoms, 864 k-points) and 2.4 min (48 atoms, 54 k-points, cell with vacuum) on 16 vCPUs.", "r²SCAN relaxation in a fixed cell, 3 runs (cell with vacuum): from 50 s (48 atoms, 35 k-points, 4 steps) to 83 s (24 atoms, 48 k-points, 5 steps) on 16 vCPUs (Intel Xeon), summing to 3.1 min.", "r²SCAN single point, 6 runs: from 14 s (8 atoms, 12×12×12 k-mesh) to 2.0 min (24 atoms, 108 k-points, cell with vacuum) on 16 vCPUs (Intel Xeon), summing to 5.3 min.", "Together these used 4.6 vCPU-hours.", "These runs were for 5 cuts of its faces together."]}}